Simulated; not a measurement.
{"formula": "Ti3Pd2In3", "space_group": "P-62m", "property": "relaxed structure and formation energy", "method": {"name": "r²SCAN", "program": "dft", "known_error": "On alloys and other crystals with few anions or none in our tests, it missed measured formation enthalpies by 0.05 eV per atom and volumes by 1.5% on average. Its competing phases and elements may have used one too. Put on one zero, their energies agreed within 0.13 meV per atom in nine of ten, but about one magnetic run in fifty ended in another state."}, "notes": ["A learned potential took the relaxation's first steps, and DFT finished it. No distortion of lower symmetry was looked for, except any that an order of spins or orbitals brings, so the crystal may be unstable against one.", "The hull is built from a list of measured and predicted phases of these elements, in the same method. Most of those were relaxed by a learned potential and then loosely by DFT, which in a few left the potential's cell as it was.", "In our tests the cohesive energies of 22 transition metals missed by 0.4 eV per atom on average, and a compound carries its elements' errors in proportion.", "The states at the Fermi level are averaged over about 0.1 eV.", "The formation energy is relative to ω-Ti (lower in r²SCAN than its usual form), fcc Pd (ferromagnetic in r²SCAN, unlike the real metal; the moments lower that metal by about 10 meV per Pd atom) and tetragonal In.", "Our list of phases has no other structure of this formula, so none was compared.", "r²SCAN can give a metal moments that are too large, or that the real one lacks, and can choose the wrong order."], "caution": "Some of these results are doubtful; see the notes after them.", "values": {"formation_energy_eV_per_atom": -0.451, "energy_above_hull_meV_per_atom": 0, "cohesive_energy_eV_per_atom": 4.13, "band_gap_eV": 0.0, "states_at_fermi_level_per_eV_per_atom": 0.44, "unenhanced_sommerfeld_coefficient_mJ_per_K2_per_mol_of_atoms": 1.03, "density_g_per_cm3": 8.03, "volume_Å3_per_atom": 18.13, "magnetic_order": "ferrimagnetic", "kind_of_order_is_decided_in_this_method": false, "net_moment_μB_per_formula_unit": 0.61, "dimensions_of_bonding": 3, "is_polar": false, "nearest_neighbours_Å": {"Ti–Pd": 2.72, "Pd–In": 2.88}, "neighbours": {"Ti": "4 Pd at 2.72 Å, 6 In at 3.03 Å and 2 Ti at 3.06 Å", "Pd": "6 Ti at 2.72 Å, 3 In at 2.88 Å and 2 Pd at 3.06 Å", "In": "2 Pd at 2.88 Å, 6 Ti at 3.03 Å and 4 In (2 at 3.06 and 2 at 3.07 Å)"}, "lowest_mixture_of_other_formulas": [{"formula": "TiIn", "space_group": "P4/mmm", "share_of_atoms": 0.5, "formation_energy_eV_per_atom": -0.263, "structure_is_from": "the Materials Project"}, {"formula": "Pd2TiIn", "space_group": "Fm-3m", "share_of_atoms": 0.5, "formation_energy_eV_per_atom": -0.619, "structure_is_from": "the Materials Project"}], "energy_above_that_mixture_meV_per_atom": -10}, "structure": {"cell": {"a": 7.403, "c": 3.055}, "sites": [["Ti", "3f", 0.4061, 0, 0], ["Pd", "2d", "1/3", "2/3", 0.5], ["In", "3g", 0.7603, 0, 0.5]], "relaxed_in": "r²SCAN", "before_relaxation": {"source": "a calculated one, made by putting other elements into a structure from the Materials Project or the Crystallography Open Database and relaxing it with the learned potential PET-OMat", "space_group": "P-62m", "cell": {"a": 7.414, "c": 3.107}, "sites": [["Ti", "3f", 0.4056, 0, 0], ["Pd", "2d", "1/3", "2/3", 0.5], ["In", "3g", 0.7595, 0, 0.5]]}}, "notes_on_the_results": {"notes": ["The relaxed crystal is itself among the listed phases, one from OQMD.", "The magnetic order is undecided, since most of the net moment is that of Ti spins, alone or in chains or layers, on which the other spins' couplings largely cancel, and no order was obtained that differs only in that these alternate."]}, "run_times": {"relaxation_and_ground_state": ["The learned potential PET-MAD, first guess at the structure, which DFT may not use (8 atoms): 16 s on 4 vCPUs (AMD EPYC).", "r²SCAN single point, 10 runs (8 atoms): from 10 s (351 k-points, light settings) to 45 s (768 k-points, spin-polarised) on 4 vCPUs (AMD EPYC), summing to 4.6 min.", "r²SCAN single point, 4 runs (spin-polarised): from 26 s (8 atoms, 768 k-points) to 1.7 min (16 atoms, 384 k-points) on 16 vCPUs (AMD EPYC), summing to 3.3 min.", "r²SCAN relaxation, 3 runs (spin-polarised): from 19 s (8 atoms, 300 k-points, 7 steps) to 1.7 min (16 atoms, 384 k-points, 4 steps) on 16 vCPUs (AMD EPYC), summing to 2.7 min.", "r²SCAN single point (16 atoms, 189 k-points, spin-polarised, light settings): 4.2 min on 4 vCPUs (AMD EPYC).", "r²SCAN single point, 3 runs (16 atoms, spin-polarised, light settings): from 6.5 min (189 k-points) to 14 min (324 k-points) on 16 vCPUs (AMD EPYC), summing to 28 min.", "r²SCAN single point with band energies (8 atoms, 768 k-points, bands at 254 k-points, spin-polarised): 47 s on 16 vCPUs (AMD EPYC).", "Together these used 10 vCPU-hours."]}}